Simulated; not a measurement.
{"formula": "Zr5C3As2", "space_group": "R-3m", "property": "optical response and colour of a metal", "method": {"name": "r²SCAN", "program": "dft", "known_error": "In our tests on 21 metals, its reflectance near 633 nm missed the measured one by 4 percentage points in the median, but by 19 to 28 in copper, TiN and AuAl₂, and in an earlier test by 38 in VN."}, "notes": ["The spectrum is that of independent particles, without local fields or spin–orbit coupling. The free electrons' damping isn't calculated, but taken as 0.1 eV. The transitions between bands are smeared by 0.1 eV, and their lifetimes, which would smooth peaks and dips, are left out.", "A reflectance is a flat surface's at normal incidence, and the colour is that of its mirror reflection in daylight. They and ε are means over polarisations. The film is free-standing and has that mean ε, and the sunlight is AM1.5G. The sphere is far smaller than the wavelength, and a value for a range is a mean over photon energy.", "The lowest plasmon is taken as the first energy at which ε₁ rises through zero with an ε₂ under 2, or under 5 if that zero is sharp. The strongest peak of energy loss can lie far higher. Over 8 eV ε₁ often grazes zero, so the plasmon can be many eV wide, and another zero could have counted. Its energy hasn't been tested against measurement."], "structure": {"cell": {"a": 3.46, "c": 45.658}, "sites": [["Zr", "3a", 0, 0, 0], ["Zr", "6c", 0, 0, 0.1944], ["Zr", "6c", 0, 0, 0.277], ["C", "3b", 0, 0, 0.5], ["C", "6c", 0, 0, 0.3636], ["As", "6c", 0, 0, 0.0979]], "relaxed_in": "r²SCAN", "starting_structure": "a calculated one, made by putting other elements into a structure from the Materials Project or the Crystallography Open Database and relaxing it with the learned potential PET-OMat"}, "values": {"unscreened_plasma_energy_of_free_electrons_eV": 3.98, "least_unscreened_plasma_energy_over_polarisations_eV": 1.88, "polarisation_of_plasmon_and_onset": "across c", "lowest_plasmon_eV": 19.49, "interband_onset_eV": null, "reflectance_percent": {"450 nm": 45, "550 nm": 46, "633 nm": 46, "650 nm": 45}, "permittivity_at_633_nm": {"ε1": 8.8, "ε2": 17}, "interband_ε2": {"0.5 eV": 14, "0.75 eV": 9.2, "1 eV": 8.4, "1.25 eV": 11, "1.5 eV": 15, "2 eV": 17, "3 eV": 13, "5 eV": 8.9}, "colour_CIELAB": {"L*": 74, "a*": -3, "b*": 1, "C*": 3}, "sunlight_absorbed_by_an_opaque_piece_percent": 52, "daylight_through_a_10_nm_film_percent": 25, "width_of_hyperbolic_range_eV": 0.37, "absorption_of_a_small_sphere_in_water_um2_per_um3": {"400 to 700 nm": 13, "700 to 1350 nm": 7.1}, "mean_interband_ε2_from_800_to_2500_nm": 11}, "ground_state": {"method": "r²SCAN", "program": "dft", "energy_above_hull_meV_per_atom": 16, "magnetic_order": "none"}, "notes_on_the_results": {"notes": ["The free electrons' plasma energy is 3.98 eV (4.7 across c and 1.9 along c). The plasmon is given for light polarised across c, where the crystal conducts best. That polarisation's ε₁ first rises through zero at 1.19 eV, but with an ε₂ of 9.2 that is too damped to count as a plasmon. The lowest zero that is sharp, or has little loss, is the plasmon at 19.49 eV.", "Up to 8 eV, the mean ε₂ of the transitions between bands has a local peak of 19 at 2.4 eV. For light polarised across c, the ε₂ of the transitions between bands is already over 1 at 0.3 eV, the lowest energy that is looked at, so no onset is given. A clear window, in which it stays under 1 just above the plasmon, is looked for only where the plasmon lies under 5 eV.", "At 633 nm, depending on the polarisation, it reflects 43% across c and 51% along c, a contrast of 8 points.", "Between 0.5 and 5 eV, a small sphere of it in water absorbs with its most prominent peak at 1.12 eV, where its cross-section for each volume is 9.1 μm² per μm³ and ε is −2.5 + 9.1i for the polarisation that absorbs most. By 5 eV that cross-section has risen further, to 48. The sphere's plasmon needs ε₁ near −3.5 and a small ε₂.", "From 0.59 eV to 0.96 eV the crystal is hyperbolic: ε₁ is negative for one polarisation and positive for another, and in both larger in size than ε₂. The loss matters least at 0.68 eV, where ε is −36 + 18i across c and 15 + 7.6i along c. Its lower end is set by the positive ε₁, and just beyond it ε is 8.4 + 8.5i along c. Its upper end is set by the negative ε₁, and just beyond it ε is −10 + 10i across c."]}, "run_times": {"this_property": ["r²SCAN single point with independent-particle optics (10 atoms, 400 k-points, 73 empty bands, k·p interpolation between the k-points): 15 min on 4 vCPUs (AMD EPYC)."]}}